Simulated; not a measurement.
{"formula": "HfOSe", "space_group": "P2_13", "property": "Seebeck coefficient against doping and temperature", "of": {"carriers": "holes"}, "method": {"name": "Boltzmann equation at a constant relaxation time, on HSE06's bands with spin–orbit coupling, as our own script fitted them to its levels and r²SCAN's", "program": "The DFT code and BoltzTraP2 26.3.1", "known_error": "In our only tests with gaps over 1 eV in r²SCAN, on three oxides and TiCoSb, whose gaps reach 2.2 eV, it fell short of all 14 measured coefficients, typically by a third."}, "notes": ["BoltzTraP2 interpolated the bands from 76 k-points that symmetry leaves distinct, and misses further points near the edges by about 4 meV.", "Each mass is that of one parabolic band with as many holes and the same conductivity or Seebeck coefficient.", "While one sign of carrier conducts, the coefficient depends on how the relaxation time changes with energy, and not on its length. The second set of values has scattering in proportion to the density of states, which in doped crystals missed measurements by more, nearly always falling short, and sometimes had the wrong sign.", "The highest power factor is sought among the dopings of 10¹⁷ to 10²¹ per cm³ that give the coefficient the carriers' own sign, and leave the Fermi level within 0.5 eV of the gap.", "Doping only moves the Fermi level in the static crystal's bands, which is crude at 10²¹ per cm³. Phonon drag and polarons are left out, and whether the crystal can be so doped or so heated isn't calculated.", "The remaining notes are on the crystal's structure and ground state.", "The gap in r²SCAN is typically 20 to 30% too narrow, by our tests.", "With spin–orbit coupling a gap in r²SCAN is usually too narrow, so it needn't be nearer the real one than the gap without."], "structure": {"cell": {"a": 5.806}, "sites": [["Hf", "4a", 0.3269, 0.3269, 0.3269], ["O", "4a", 0.9002, 0.9002, 0.9002], ["Se", "4a", 0.5902, 0.5902, 0.5902]], "relaxed_in": "r²SCAN", "starting_structure": "a calculated one from the Alexandria database"}, "values": {"net_doping_per_cm3": [1e+18, 1e+19, 1e+20, 1e+21], "seebeck_coefficient_microvolt_per_K": {"300 K": [518, 322, 142, 39], "600 K": [610, 412, 221, 77], "900 K": [666, 468, 274, 111]}, "seebeck_coefficient_with_scattering_by_density_of_states_microvolt_per_K": {"300 K": [466, 272, 101, 12], "600 K": [554, 357, 168, 29], "900 K": [605, 407, 213, 50]}, "conductivity_over_relaxation_time_1e18_per_ohm_m_s": {"300 K": [0.032, 0.32, 3.1, 24], "600 K": [0.03, 0.3, 2.9, 23], "900 K": [0.027, 0.27, 2.6, 22]}, "fermi_level_below_the_valence_band_top_eV": {"300 K": [-0.09, -0.03, 0.05, 0.26], "600 K": [-0.24, -0.12, 0.01, 0.25], "900 K": [-0.41, -0.23, -0.04, 0.22]}, "conductivity_mass_in_electron_masses": {"300 K": [0.88, 0.88, 0.91, 1.2], "600 K": [0.95, 0.95, 0.98, 1.2], "900 K": [1.1, 1.1, 1.1, 1.3]}, "seebeck_mass_in_electron_masses": {"300 K": [1.2, 1.2, 1.2, 1.3], "600 K": [1.2, 1.2, 1.2, 1.3], "900 K": [1.3, 1.3, 1.3, 1.4]}, "highest_power_factor_over_relaxation_time_1e10_W_per_m_K2_s": {"300 K": 6.3, "600 K": 16, "900 K": 28}, "doping_at_that_power_factor_per_cm3": {"300 K": 1e+20, "600 K": 3e+20, "900 K": 6e+20}, "seebeck_coefficient_at_that_power_factor_microvolt_per_K": {"300 K": 137, "600 K": 140, "900 K": 145}, "gap_of_these_bands_eV": 3.18}, "ground_state": {"method": "r²SCAN", "program": "dft", "energy_above_hull_meV_per_atom": 65, "magnetic_order": "none"}, "notes_on_the_results": {"notes": ["The bands are r²SCAN's, corrected by a fit to HSE06's own levels at 34 k-points. Near the edges the fit misses a point that is left out of it by about 3 meV, on average.", "The bands have a gap of 3.18 eV, against a gap of 2.61 eV in r²SCAN with spin–orbit coupling.", "Within 0.3 eV of their top, the valence bands have maxima at Γ (one valley, shared by 2 bands)."]}, "run_times": {"this_property": ["r²SCAN+SOC single point with band energies, 4 runs (12 atoms, 54 k-points): from 16 s (bands at 9 k-points) to 33 s (bands at 40 k-points) on 16 vCPUs (Intel Xeon), summing to 97 s.", "r²SCAN+SOC single point with band energies, 2 runs (12 atoms, 54 k-points, bands at 4 k-points): 32 to 33 s each on 4 vCPUs (Intel Xeon).", "Gaussian-process model of a hybrid's correction to the bands, 3 runs: 2 s each on 4 vCPUs (Intel Xeon), summing to 6 s.", "HSE06+SOC single point with band energies, 4 runs (12 atoms, 3×3×3 k-mesh, light settings): from 78 s (bands at 6 k-points) to 2.9 min (bands at 9 k-points) on 32 vCPUs, summing to 9.1 min.", "BoltzTraP2, band interpolation and Boltzmann transport (12 atoms, 20 bands, 76 irreducible k-points): 16 s on 4 vCPUs (Intel Xeon).", "BoltzTraP2, band interpolation and search for valleys (12 atoms, 20 bands, 76 irreducible k-points): 6 s on 4 vCPUs (Intel Xeon).", "Together these used 5.4 vCPU-hours."]}}